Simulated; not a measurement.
{"material": "amorphous SiO₂/largely crystalline HfO₂ with an oxide layer of 50% La and 50% Ra", "family": "dipole layers between amorphous silica and largely crystalline hafnia", "design": {"dopant": "La", "codopant": "Ra", "share": 50}, "added_cations_1e14_per_cm2": {"La": 3.63, "Ra": 3.63}, "method": "Learned potentials made this structure. NEP89 quenched the two films, and PET-MAD relaxed them, and then, with every mass set to 25 u, melted the middle of the stack at 5000 K, held it at 3200 K for 4.5 ps, cooled it to 1400 K in 9 ps and then to 100 K, and relaxed it. r²SCAN at 500 eV (PAW, Γ point, dipole correction) then relaxed it for up to 12 steps, towards 0.12 eV/Å. Atoms tagged 0 stayed where the potentials put them, and those tagged 2 moved as one body. The undoped stacks' and crystalline oxides' values were calculated beforehand in the DFT code, with the same PAW files. A threshold shift is the vacuum step of a blank, which is the same stack with a layer of HfO₂, less this stack's.", "check_against_measurements": "This method missed its check: for six elements, differences between mean shifts were 0.32 V off, where 0.25 was allowed and predicting no change gives 0.44. That supports a large change's direction, and not its size. The other quantities are unchecked. No measured shift was compared for Ra.", "limits": "There is no silicon channel, gate metal or fixed charge, and the layer was put at the interface by hand. The potentials have no explicit long-range electrostatics. PET-MAD's energies favour large dipoles more than r²SCAN's do, so it probably exaggerates differences between layers. The slab's free faces can set its gap. The melt's height is fixed by an assumed volume for each oxide, which the added thickness mostly repeats.", "note": "This is one small glass. Its step scatters from glass to glass by 0.6 to 1.2 V, depending on the layer, so only the mean of many is a prediction. A state's shares are as the DFT code divides it among the atoms, and another division would give other shares.", "zero_of_the_shifts": "The blank only adds HfO₂ to HfO₂, which should shift nothing, yet its vacuum step lies 0.26 ± 0.05 V from that of the stack with no layer, for an unknown cause. So the zero of these shifts is unsure by about that much, and those from the blank were mostly more negative than the measured ones.", "threshold_shift_of_all_cells_V": {"mean": -1.103, "standard_error": 0.084, "cells": 127, "mean_from_the_stack_with_no_layer": -0.842}, "r2SCAN": {"vacuum_step_hafnia_less_silica_eV": -1.917, "slab_gap_eV": 3.507, "highest_filled_state_shares": {"O": 0.93, "Si": 0.0, "Hf": 0.05, "Ra": 0.01, "La": 0.0}, "lowest_empty_state_shares": {"O": 0.42, "Si": 0.0, "Hf": 0.58, "Ra": 0.0, "La": 0.0}, "threshold_shift_V": 0.455, "largest_force_left_eV_per_angstrom": 0.32, "dopants": {"La": {"effective_coordination_number": 4.75, "oxygen_bond_angstrom": 2.4, "share_of_its_oxygens_on_Si": 0.4, "share_of_its_oxygens_on_Hf": 0.55}, "Ra": {"effective_coordination_number": 6.48, "oxygen_bond_angstrom": 2.835, "share_of_its_oxygens_on_Si": 0.3, "share_of_its_oxygens_on_Hf": 0.7}}, "Si_O_Si_bridges": 44, "oxygens_on_one_Si": 8, "O_O_bonds": 0}, "structure_from_the_learned_potentials": {"cell_angstrom": [10.5, 10.5, 30.0], "elements": "O Si O O O O O O O O O O O Si Si Si O O Si Si O O O O Si Si O Si Si O Si O Si O O O O Si O Si Si O O O Si O O O O O Si O O O O O O O Si O Si O Si O O Si Si Si Si O O O Hf O O Hf Hf O O O O O O O O O O O O Hf O O O Hf O Hf O O O O O O Hf O Hf O O Hf Hf Hf O O Hf O O O Hf Hf O O O O Hf O Hf Hf O Hf O Hf O Hf O O Hf Hf O O O Hf O O O Hf O Ra La Ra O O O O La O O O Ra La Ra O La O", "tags": "011001110001000011001101111100011001001110000010100101100001111000110011111211222221112122211112112122211122112122221122112121221122211222111212111111111111111111", "positions_angstrom": [[9.02, 7.674, 6.185], [9.946, 8.189, 11.47], [3.326, 7.507, 10.784], [6.569, 7.898, 8.795], [5.704, 0.952, 7.836], [7.251, 0.047, 13.0], [7.174, 5.772, 13.263], [2.738, 1.405, 10.131], [7.184, 9.766, 6.247], [5.627, 4.313, 5.619], [6.888, 3.154, 7.504], [1.34, 3.494, 10.469], [9.786, 10.264, 6.144], [10.114, 6.482, 6.523], [3.222, 9.884, 6.465], [6.782, 3.162, 5.875], [10.248, 9.68, 11.937], [9.845, 2.81, 12.202], [4.653, 4.762, 6.884], [9.652, 3.538, 6.159], [5.895, 6.036, 10.623], [1.884, 9.486, 9.869], [3.261, 10.345, 8.017], [5.993, 2.775, 9.834], [6.025, 5.599, 12.194], [2.014, 7.868, 9.876], [5.303, 8.964, 11.961], [0.01, 6.096, 13.539], [9.175, 4.836, 8.781], [6.327, 1.685, 5.385], [5.993, 0.391, 6.313], [6.975, 10.085, 10.304], [4.112, 7.882, 12.143], [0.166, 2.249, 6.018], [3.303, 5.57, 6.46], [0.653, 7.43, 10.642], [5.41, 5.811, 7.85], [2.508, 6.942, 6.877], [3.084, 8.549, 13.199], [5.324, 2.747, 11.279], [7.714, 8.863, 9.506], [2.224, 7.022, 8.47], [3.272, 8.268, 6.385], [9.987, 6.098, 8.115], [8.67, 9.215, 6.675], [1.891, 0.118, 5.844], [8.575, 8.037, 10.6], [4.352, 3.371, 7.721], [5.331, 1.209, 11.753], [10.084, 5.055, 5.713], [0.534, 0.724, 6.547], [9.596, 4.598, 10.306], [1.067, 7.062, 6.166], [2.216, 2.347, 12.698], [6.019, 3.857, 12.269], [8.748, 9.251, 8.297], [8.274, 3.358, 5.304], [9.363, 3.619, 7.743], [5.638, 2.512, 8.31], [3.876, 3.475, 11.176], [6.273, 10.304, 11.786], [4.639, 6.392, 12.777], [0.082, 3.956, 11.372], [4.597, 10.316, 5.745], [0.81, 0.624, 8.177], [6.348, 6.304, 9.05], [2.503, 2.631, 11.144], [2.117, 8.241, 14.479], [2.168, 0.381, 9.066], [7.698, 5.417, 9.045], [9.74, 5.097, 14.524], [0.729, 5.057, 12.434], [1.889, 8.582, 20.223], [8.337, 2.794, 18.594], [0.116, 8.82, 21.126], [1.988, 0.768, 24.264], [2.261, 5.078, 20.53], [9.215, 8.651, 18.876], [3.737, 7.167, 24.696], [3.737, 9.974, 24.636], [7.236, 9.976, 24.644], [7.239, 1.917, 24.694], [3.738, 4.724, 24.641], [5.306, 4.202, 18.258], [7.37, 8.492, 21.037], [5.466, 2.08, 19.613], [8.977, 4.771, 22.688], [3.699, 8.359, 21.071], [8.986, 7.492, 22.88], [8.986, 0.77, 24.266], [5.486, 10.019, 22.682], [2.529, 0.02, 19.906], [4.104, 5.81, 20.593], [6.509, 2.419, 17.504], [0.325, 3.441, 20.876], [1.988, 6.018, 24.268], [3.792, 5.267, 16.082], [4.553, 7.383, 18.274], [8.976, 10.019, 22.682], [9.694, 7.262, 12.813], [7.235, 4.726, 24.65], [5.486, 4.77, 22.687], [5.488, 0.769, 24.268], [4.644, 2.185, 16.656], [5.461, 4.22, 20.244], [7.294, 3.558, 21.076], [3.737, 1.915, 24.694], [0.238, 3.355, 23.168], [2.82, 6.696, 17.272], [5.322, 7.561, 20.088], [1.985, 4.766, 22.686], [7.302, 3.515, 16.012], [3.739, 8.604, 23.165], [1.988, 2.24, 22.876], [5.488, 7.492, 22.883], [1.985, 10.015, 22.681], [5.755, 0.514, 20.717], [8.925, 2.509, 20.386], [0.235, 9.974, 24.634], [0.238, 7.167, 24.694], [3.424, 3.244, 20.962], [2.093, 2.401, 18.471], [0.238, 8.604, 23.164], [1.05, 6.583, 20.402], [7.237, 3.36, 23.171], [1.779, 1.778, 20.258], [7.239, 7.168, 24.696], [3.738, 3.355, 23.168], [8.778, 7.635, 16.158], [10.092, 7.366, 17.509], [0.239, 1.915, 24.693], [8.986, 6.021, 24.271], [5.49, 2.242, 22.882], [7.689, 0.848, 20.671], [8.986, 9.761, 20.45], [5.488, 6.02, 24.272], [8.988, 2.243, 22.88], [0.236, 4.725, 24.639], [0.995, 6.214, 16.672], [3.392, 3.561, 17.256], [9.522, 1.76, 14.79], [1.987, 7.489, 22.878], [10.294, 0.954, 20.168], [7.237, 8.609, 23.168], [9.256, 5.827, 18.403], [10.275, 3.655, 16.829], [8.148, 3.41, 13.766], [4.054, 10.202, 17.265], [3.145, 8.004, 15.724], [2.172, 3.251, 15.66], [1.44, 6.739, 14.106], [1.691, 8.225, 18.282], [8.867, 6.303, 20.556], [1.102, 9.429, 14.755], [6.608, 5.976, 20.006], [2.538, 5.014, 18.537], [8.188, 10.019, 15.284], [0.485, 0.804, 13.315], [6.634, 6.055, 16.34], [5.49, 9.592, 19.504], [2.798, 4.505, 14.005], [6.7, 0.545, 17.113]]}, "structure_after_r2SCAN": {"cell_angstrom": [10.5, 10.5, 30.0], "elements": "O Si O O O O O O O O O O O Si Si Si O O Si Si O O O O Si Si O Si Si O Si O Si O O O O Si O Si Si O O O Si O O O O O Si O O O O O O O Si O Si O Si O O Si Si Si Si O O O Hf O O Hf Hf O O O O O O O O O O O O Hf O O O Hf O Hf O O O O O O Hf O Hf O O Hf Hf Hf O O Hf O O O Hf Hf O O O O Hf O Hf Hf O Hf O Hf O Hf O O Hf Hf O O O Hf O O O Hf O Ra La Ra O O O O La O O O Ra La Ra O La O", "tags": "011001110001000011001101111100011001001110000010100101100001111000110011111211222221112122211112112122211122112122221122112121221122211222111212111111111111111111", "positions_angstrom": [[9.02, 7.674, 6.185], [9.926, 7.876, 11.49], [3.376, 7.642, 10.657], [6.569, 7.898, 8.795], [5.704, 0.952, 7.836], [7.209, 0.06, 12.955], [6.953, 6.11, 13.34], [2.914, 1.352, 10.064], [7.184, 9.766, 6.247], [5.627, 4.313, 5.619], [6.888, 3.154, 7.504], [1.374, 3.35, 10.255], [9.786, 10.264, 6.144], [10.114, 6.482, 6.523], [3.222, 9.884, 6.465], [6.782, 3.162, 5.875], [10.239, 9.24, 12.258], [9.964, 2.301, 11.88], [4.653, 4.762, 6.884], [9.652, 3.538, 6.159], [5.902, 6.072, 10.617], [1.768, 9.504, 9.869], [3.261, 10.345, 8.017], [6.02, 2.8, 9.824], [5.958, 5.681, 12.216], [1.992, 7.88, 9.85], [5.15, 9.062, 12.04], [-0.169, 5.597, 13.414], [9.175, 4.836, 8.781], [6.327, 1.685, 5.385], [5.993, 0.391, 6.313], [6.934, 10.036, 10.317], [4.025, 7.869, 12.11], [0.166, 2.249, 6.018], [3.303, 5.57, 6.46], [0.691, 7.305, 10.622], [5.41, 5.811, 7.85], [2.508, 6.942, 6.877], [2.861, 8.382, 13.139], [5.35, 2.85, 11.27], [7.714, 8.843, 9.505], [2.224, 7.022, 8.47], [3.272, 8.268, 6.385], [9.987, 6.098, 8.115], [8.67, 9.215, 6.675], [1.891, 0.118, 5.844], [8.591, 8.0, 10.564], [4.352, 3.371, 7.721], [5.37, 1.301, 11.757], [10.084, 5.055, 5.713], [0.534, 0.724, 6.547], [9.565, 4.423, 10.273], [1.067, 7.062, 6.166], [2.283, 2.229, 12.541], [6.034, 3.944, 12.27], [8.748, 9.251, 8.297], [8.274, 3.358, 5.304], [9.363, 3.619, 7.743], [5.638, 2.512, 8.31], [3.887, 3.521, 11.096], [6.194, 10.323, 11.76], [4.476, 6.371, 12.647], [0.076, 3.61, 11.211], [4.597, 10.316, 5.745], [0.81, 0.624, 8.177], [6.348, 6.304, 9.05], [2.563, 2.602, 11.014], [2.078, 7.718, 14.453], [2.168, 0.381, 9.066], [7.698, 5.417, 9.045], [9.564, 4.471, 14.26], [0.686, 4.669, 12.316], [2.221, 7.561, 19.962], [8.623, 1.735, 18.318], [0.458, 7.796, 20.866], [2.311, -0.299, 23.978], [2.61, 4.03, 20.206], [9.607, 7.494, 18.685], [4.06, 6.1, 24.41], [4.06, 8.907, 24.35], [7.559, 8.908, 24.358], [7.562, 0.85, 24.408], [4.061, 3.657, 24.356], [5.62, 3.183, 17.953], [7.719, 7.41, 20.764], [5.784, 1.027, 19.294], [9.301, 3.704, 22.402], [4.021, 7.297, 20.786], [9.31, 6.425, 22.594], [9.31, -0.297, 23.98], [5.809, 8.952, 22.397], [2.849, -0.999, 19.641], [4.445, 4.76, 20.308], [6.814, 1.387, 17.135], [0.63, 2.367, 20.601], [2.311, 4.952, 23.982], [4.173, 4.366, 15.803], [4.934, 6.407, 17.978], [9.3, 8.952, 22.396], [9.528, 6.743, 12.613], [7.559, 3.659, 24.364], [5.81, 3.703, 22.401], [5.812, -0.298, 23.982], [4.897, 1.182, 16.368], [5.8, 3.186, 19.888], [7.604, 2.48, 20.799], [4.061, 0.848, 24.408], [0.562, 2.288, 22.882], [3.234, 5.746, 16.988], [5.675, 6.531, 19.796], [2.308, 3.699, 22.4], [7.596, 2.492, 15.692], [4.063, 7.537, 22.879], [2.312, 1.173, 22.591], [5.811, 6.424, 22.597], [2.308, 8.948, 22.395], [6.058, -0.483, 20.444], [9.218, 1.44, 20.084], [0.559, 8.907, 24.348], [0.562, 6.1, 24.408], [3.723, 2.177, 20.666], [2.399, 1.425, 18.157], [0.561, 7.536, 22.878], [1.408, 5.541, 20.151], [7.561, 2.293, 22.885], [2.083, 0.773, 19.91], [7.562, 6.101, 24.411], [4.062, 2.288, 22.882], [9.314, 6.771, 15.875], [10.546, 6.36, 17.219], [0.563, 0.848, 24.407], [9.31, 4.954, 23.985], [5.813, 1.175, 22.596], [8.0, -0.222, 20.402], [9.327, 8.712, 20.16], [5.812, 4.953, 23.986], [9.311, 1.176, 22.594], [0.56, 3.658, 24.353], [1.432, 5.16, 16.262], [3.673, 2.59, 16.882], [9.843, 0.955, 14.464], [2.311, 6.422, 22.593], [10.6, -0.109, 19.846], [7.56, 7.542, 22.882], [9.642, 4.82, 18.054], [10.433, 2.692, 16.52], [8.227, 2.174, 13.458], [4.365, 9.24, 17.082], [3.25, 7.139, 15.437], [2.381, 2.424, 15.36], [1.217, 6.39, 13.955], [2.038, 7.174, 18.034], [9.206, 5.295, 20.189], [1.217, 8.934, 15.021], [6.946, 4.937, 19.711], [2.889, 4.067, 18.229], [8.55, 8.933, 14.697], [1.071, 0.27, 13.322], [7.124, 5.161, 15.916], [5.84, 8.566, 19.276], [2.67, 4.195, 14.0], [7.057, -0.453, 16.712]]}, "run_times": ["melt and quench of 2 cells with the learned potential PET-MAD, 64 runs (162 atoms): 2,928 to 5,736 s each on 4 vCPUs (AMD EPYC, Intel Xeon).", "r²SCAN relaxation, 128 runs (162 atoms): 255 to 2,929 s each on 16 vCPUs (AMD EPYC, Intel Xeon).", "HSE06 single point, 4 runs (162 atoms): 498 to 577 s each on 16 vCPUs (AMD EPYC)."]}